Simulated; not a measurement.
{"formula": "Cu2MgTiS4", "space_group": "I-42m", "property": "point defect", "of": {"defect": "Mg vacancy"}, "method": {"name": "HSE06 supercell at one k-point, with the atoms held where r²SCAN left them after a search in PBEsol, and corrected for its size", "program": "VASP 6.6.1, with our DFT code for the band gap and the permittivities, and pydefect 0.10.1 for the correction"}, "notes": ["Charges from +2 to −2 were calculated, in a supercell of 48 atoms whose images lie 10.1 Å apart. There, at one mean-value k-point, away from Γ, VASP relaxed 21 defect structures with PBEsol, and then, with r²SCAN, the best at each charge that the defect held. A relaxation stops, often at its first step in the second functional, once it is predicted to gain under 4 meV more in the first or 8 meV in the second, and that gain is counted. One that runs out of steps may have up to 50 meV left. The size correction (after Kumagai and Oba) uses a static permittivity of 11.0 to 13.0 by axis.", "Only the nearest neighbours are listed, so longer bonds may be left out.", "The remaining notes are on the crystal's structure and ground state.", "r²SCAN puts Cu's and Ag's filled d levels too high, so such a compound's gap is typically 0.6 to 1.1 eV too narrow, and can close."], "caution": "Some of these results are doubtful; see the notes after them.", "structure": {"cell": {"a": 5.466, "c": 10.481}, "sites": [["Cu", "4d", 0, 0.5, 0.25], ["Mg", "2a", 0, 0, 0], ["Ti", "2b", 0, 0, 0.5], ["S", "8i", 0.2373, 0.2373, 0.3694]], "relaxed_in": "r²SCAN", "starting_structure": "a calculated one from the Alexandria database"}, "values": {"host_band_gap_eV": 1.95, "stable_charges": [0, -1, -2], "transition_levels": [{"charges": "0/-1", "above_valence_band_eV": 0.16, "below_conduction_band_eV": 1.79}, {"charges": "-1/-2", "above_valence_band_eV": 0.59, "below_conduction_band_eV": 1.36}]}, "ground_state": {"method": "r²SCAN", "program": "our DFT code", "energy_above_hull_meV_per_atom": 45, "magnetic_order": "none"}, "notes_on_the_results": {"notes": ["VASP then ran HSE06 on four of the defect's structures and on the perfect cell, with the atoms held. Those are the states that were stable in r²SCAN or might become so, and the hybrid hasn't tested any other charge. The valence-band top is the perfect cell's highest level, moved by r²SCAN's step from its k-point to the true top, and the gap of 1.9 eV is HSE06's by our DFT code.", "As the Fermi level rises through the gap, the defect's charge goes from 0 to −1, then −2. (0/−1) lies 0.16 eV above the valence-band top and 1.79 eV below the conduction-band bottom. (−1/−2) lies 0.59 eV above the valence-band top and 1.36 eV below the conduction-band bottom. No positive state was found to be stable in the gap (though the crossing (+2/0) lies only 0.37 eV inside the valence band).", "Counting from the valence-band top, the study from r²SCAN's energies, in the same gap, has (0/−2) at 0.37 eV.", "At a charge of −2, its 4 nearest S (at first 2.45 Å away) move by under 0.05 Å on average. At a charge of −1, with one unpaired electron, its 4 nearest S (at first 2.45 Å away) move by under 0.05 Å on average. At a charge of 0, one S atom nearby moves 1.0 Å, and then has 1 S at 2.11 Å, 1 Cu at 2.31 Å and 1 Ti at 2.39 Å, while one other S atom moves 0.9 Å.", "At a charge of −1 a carrier has a wide orbital, which in so small a cell gains up to 0.14 eV too much by exchange with itself, so it may be bound that much less.", "At a charge of 0 at least one starting structure didn't settle, or rearranged the whole cell, and is left out. At a charge of 0 or above, the vacancy's holes can bond the anions around it in many ways. So further starting structures brought those anions together, or moved one towards the empty site. The most promising new structures, if any, were also relaxed in r²SCAN, and count where it finds them clearly lower. A still lower one isn't ruled out."], "on_the_method": {"known_error": "This sort of defect wasn't checked systematically, but donors' levels deeper than 0.1 eV were 0.3 eV from measured ones on average, and anion vacancies' 0.5 eV."}}, "run_times": {"this_property": ["Our DFT code, r²SCAN single point (8 atoms, 75 k-points): 9 s on 4 vCPUs (Intel Xeon).", "Our DFT code, HSE06 single point with band energies (8 atoms, 5×5×5 k-mesh, bands at 4 k-points): 45 s on 16 vCPUs (AMD EPYC).", "Our DFT code, r²SCAN single point with band energies (8 atoms, 147 k-points, bands at 4 k-points): 10 s on 4 vCPUs (Intel Xeon).", "Our DFT code, r²SCAN DFPT Γ-point phonons, permittivity and Born charges with their ground state (8 atoms, 147 k-points, further k-points of its own for the field's response): 55 s on 16 vCPUs (Intel Xeon).", "pydefect, finite-size charge corrections, 20 runs: 2 to 3 s each on 4 vCPUs, summing to 43 s.", "Its runs, timed or not, include those on the perfect crystal, and the semilocal search for the defect's structures."]}}